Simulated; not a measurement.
{"what": "The passage of one Au atom through graphene with no defect, at 2% biaxial tension.", "series": ["Metals through graphene with no defect, at 2% biaxial tension (the metal changes)", "Au through graphene with no defect, under biaxial tension (the strain changes)"], "method": "Plane-wave PAW DFT in our DFT code, with a smooth cutoff about 420 eV, Gaussian smearing of 0.05 eV, a dipole correction and a search for lower electronic states at each minimum and top. Structures, and every value that names no other method, are from r²SCAN+rVV10 on a shifted 2×2 k-mesh, at its own lattice constant. The values of HSE06+rVV10, rev-vdW-DF2, RPBE are single points at those structures, and not their own minima or saddles. HSE06's rVV10 has our DFT code's own fitted damping. RPBE has no dispersion. Each value under energies includes the change that r²SCAN+rVV10 gave on a shifted 4×4 k-mesh. The periodic cell is neutral, with one guest, and the sheet free-standing, with no substrate, metal film or field. Energies are static, with no zero-point or thermal terms, and with collinear spin and no spin–orbit coupling.", "search": "The learned potential PET-MAD-S 1.6 proposed the structures: it dropped the atom on up to ten spots of each face (or of one, where they're alike) and put it at 16 random places in the sheet, all within 2.3 Å of the cell's middle, and relaxed 7 ways through, of which 2 had their minima relaxed in DFT. The minima and tops given here were then relaxed in r²SCAN+rVV10, with every atom free and the cell fixed, the tops by a climbing elastic band. The atom was also dropped on any of the usual sites that those lacked in r²SCAN+rVV10 itself. The path is the lowest over all those hops, which may be joined through copies by symmetry. Hops that looked far lower than the highest weren't climbed. No path was tried on which the atom stays behind in place of one of the sheet's, so a lower route may exist.", "lab_check": "The barriers are unchecked, as we found no measured one for a metal's passage through a known opening. Against related measurements, mostly on supported sheets or bulk crystals, r²SCAN+rVV10 missed two of our marks. Taking a top under the free atom's energy plus 0.3 eV as passable, it gave 4 of 5 reported outcomes (3 of them inferred with DFT's help), but not the only one that was blocked, Au at bilayer silica. For K on graphene it gave a binding 46% (0.46 eV) stronger, and a height just over 7% lower, than those on graphite, against marks of 25% and 7%. It met our marks on 6 bond lengths in graphene's holes (1.2% off on average; 4 are EXAFS fits of N-doped carbon powders) and on adatoms' sites and magnetism (5 of 6 right, but not Co's site).", "known_errors": "The search can miss a lower path or minimum. A second one, with other random starts and twice the effort, moved 5 of 58 random cases' barriers by over 0.1 eV: one down by 0.4 eV (53%), and four up by 8 to 14%. Another learned potential led DFT to a barrier over 0.1 eV lower in 2 of 27 (by 4 to 5%), and to such a deeper minimum in 1 of 28 (by 7% of its binding). Cells about twice as large moved 10 barriers by 0.05 eV on average (1.5% of their mean, but 45% of the smallest), and their binding energies by up to 7%, though the cases that depend most on the k-mesh weren't among them. In 4 cases VASP, on the same structures, differed by up to 0.02 eV in the barrier (at most 8%) and up to 0.13 eV in the binding energy (29% of that one).", "definitions": "A minimum counts if the guest has pulled none of the sheet's atoms from its place, or else only where no other was found. A landing is the lowest such one that an atom dropped from that side relaxed into, which can lie within the sheet, or at which the proposed paths stopped at over 0.5 Å from the middle on that side, if the way from there has the same top. A barrier is the path's top over that landing, so it leaves out the energy to get away again afterwards. The binding energy is the free atom's and the empty sheet's, less that of the deepest minimum that counts, which needn't lie on the path. A height is over the sheet's middle plane, as that lies about the atom. The solid metal is fcc Au.", "empty_sheet": {"cell": "C72", "unstrained_lattice_constant_A": 2.455, "faces_are_alike": true, "widest_straight_channel_radius_to_the_nuclei_A": 1.45, "buckling_A": 0.0, "cell_moment_muB": {"r²SCAN+rVV10": 0.0, "HSE06+rVV10": 0.0, "rev-vdW-DF2": 0.0, "RPBE": 0.0}, "work_function_of_the_upper_face_eV": 4.44}, "free_atom_moment_muB": {"r²SCAN+rVV10": 1.0, "HSE06+rVV10": 1.0, "rev-vdW-DF2": 1.0, "RPBE": 1.0}, "energies": {"barrier_from_above_eV": {"r²SCAN+rVV10": 10.31, "HSE06+rVV10": 10.74, "rev-vdW-DF2": 10.07, "RPBE": 10.22}, "binding_energy_eV": {"r²SCAN+rVV10": 0.54, "HSE06+rVV10": 0.34, "rev-vdW-DF2": 0.4, "RPBE": -0.19}, "top_over_the_free_atom_eV": {"r²SCAN+rVV10": 9.77, "HSE06+rVV10": 10.41, "rev-vdW-DF2": 9.67, "RPBE": 10.41}, "deepest_minimum_over_the_solid_metal_eV": {"r²SCAN+rVV10": 3.27}, "top_over_the_solid_metal_eV": {"r²SCAN+rVV10": 13.58}}, "agreement": {"barrier_from_above": "The 4 functionals span 0.67 eV (6% of r²SCAN+rVV10's value), and agree on the sign.", "binding_energy": "The 4 functionals span 0.73 eV (135% of r²SCAN+rVV10's value), and differ in sign.", "top_over_the_free_atom": "The 4 functionals span 0.74 eV (8% of r²SCAN+rVV10's value), and agree on the sign."}, "rates": {"about": "log₁₀ of the passages a second of an atom at the upper landing, by Arrhenius's law with an assumed, and not calculated, attempt frequency of 10¹³ per second. It leaves out getting away on the far side, and the atom's leaving by easier ways.", "at_100_C": {"r²SCAN+rVV10": -126.2, "HSE06+rVV10": -132.1, "rev-vdW-DF2": -123.0, "RPBE": -125.0, "spread_in_decades": 9.0}, "at_400_C": {"r²SCAN+rVV10": -64.2, "HSE06+rVV10": -67.4, "rev-vdW-DF2": -62.4, "RPBE": -63.5, "spread_in_decades": 5.0}}, "landing_from_above": {"height_A": 2.38, "nearest_neighbours_A": {"C": [2.32]}, "guest_hirshfeld_moment_muB": 0.77, "guest_bader_charge_e": -0.07, "largest_move_of_a_sheet_atom_A": 0.11, "cell_moment_muB": {"r²SCAN+rVV10": 1.0, "HSE06+rVV10": 1.0, "rev-vdW-DF2": 1.0, "RPBE": 1.0}, "work_function_of_the_upper_face_eV": 4.72}, "top_of_the_path": {"height_A": -0.76, "nearest_neighbours_A": {"C": [2.02, 2.02, 2.03, 2.03]}, "guest_hirshfeld_moment_muB": 0.09, "guest_bader_charge_e": 0.45, "sheet_bonds_opened": ["C–C from 1.45 to 3.32 Å", "C–C from 1.45 to 3.33 Å"], "largest_move_of_a_sheet_atom_A": 2.26, "cell_moment_muB": {"r²SCAN+rVV10": 1.0, "HSE06+rVV10": 1.0, "rev-vdW-DF2": 1.0, "RPBE": 1.0}, "work_function_of_the_upper_face_eV": 4.73, "energy_of_bending_the_sheet_alone_eV": 13.97}, "path": {"about": "From above to below, in r²SCAN+rVV10, without the finer mesh. Energies count from the landing from above, and the images' include the smearing's entropy.", "steps": [{"minimum_eV": 0.0, "height_A": 2.38, "nearest_neighbours_A": {"C": [2.32]}}, {"hop": "climbed", "top_eV": 9.03, "images_height_A": [2.38, 2.33, 1.98, 1.86, 1.31, 0.74], "images_eV": [0.0, 0.2, 2.29, 7.98, 9.02, 8.74], "images_cell_moment_muB": [1.0, 1.0, 1.0, 1.0, 1.0, 1.0]}, {"minimum_eV": 8.74, "height_A": 0.74, "nearest_neighbours_A": {"C": [2.02, 2.02, 2.25, 2.25, 2.25, 2.25]}}, {"hop": "climbed", "top_eV": 10.33, "images_height_A": [0.74, 0.21, -0.76, -1.14, -1.73, -2.07, -2.38, -2.41, -2.38], "images_eV": [8.74, 8.97, 10.33, 10.01, 9.8, 4.8, 0.81, 0.06, 0.0], "images_cell_moment_muB": [1.0, 1.0, 1.0, 1.0, 1.0, 1.0, 1.0, 1.0, 1.0]}, {"minimum_eV": 0.0, "height_A": -2.38, "nearest_neighbours_A": {"C": [2.32]}}], "higher_paths_tops_eV": [11.39]}, "structures": {"about": "Cartesian positions in Å, from r²SCAN+rVV10, of the guest and of 24 of the sheet's atoms about its way.", "cell": [[15.023, 0.0, 0.0], [-7.512, 13.01, 0.0], [0.0, 0.0, 14.0]], "empty": ["C 0.00 1.45 0.00", "C 1.25 0.72 0.00", "C -1.25 3.61 0.00", "C 0.00 2.89 0.00", "C 2.50 -2.89 0.00", "C 1.25 -0.72 0.00", "C 2.50 -1.45 0.00", "C 2.50 1.45 0.00", "C 3.76 0.72 0.00", "C 1.25 3.61 0.00", "C 2.50 2.89 0.00", "C 3.76 -0.72 0.00", "C -3.76 0.72 0.00", "C -2.50 -2.89 0.00", "C -1.25 -3.61 0.00", "C -3.76 -0.72 0.00", "C -2.50 -1.45 0.00", "C -2.50 1.45 0.00", "C -1.25 0.72 0.00", "C -2.50 2.89 0.00", "C 0.00 -2.89 0.00", "C 1.25 -3.61 0.00", "C -1.25 -0.72 0.00", "C 0.00 -1.45 0.00"], "landing_from_above": ["Au -1.25 -0.72 2.43", "C 0.00 1.45 0.01", "C 1.25 0.72 0.01", "C -1.25 3.62 -0.01", "C 0.00 2.89 0.00", "C 2.51 -2.89 0.00", "C 1.26 -0.72 0.01", "C 2.51 -1.45 0.00", "C 2.50 1.45 0.01", "C 3.76 0.72 0.00", "C 1.25 3.62 0.00", "C 2.50 2.89 0.00", "C 3.76 -0.72 0.00", "C -3.76 0.72 0.00", "C -2.51 -2.90 0.01", "C -1.25 -3.62 0.01", "C -3.76 -0.72 0.01", "C -2.52 -1.45 0.03", "C -2.51 1.45 0.00", "C -1.25 0.74 0.03", "C -2.50 2.89 -0.01", "C 0.00 -2.90 0.01", "C 1.25 -3.62 0.00", "C -1.25 -0.72 0.11", "C 0.01 -1.45 0.04"], "top_of_the_path": ["Au -0.61 -0.01 -1.26", "C 0.32 1.42 -0.17", "C 1.48 0.73 0.20", "C -1.24 3.52 -0.29", "C 0.09 2.82 -0.15", "C 2.59 -2.91 0.23", "C 1.49 -0.74 0.20", "C 2.66 -1.48 0.35", "C 2.66 1.47 0.34", "C 3.88 0.73 0.41", "C 1.32 3.59 0.06", "C 2.59 2.91 0.23", "C 3.88 -0.73 0.41", "C -3.94 0.72 -0.29", "C -2.55 -2.87 -0.45", "C -1.24 -3.52 -0.29", "C -3.94 -0.72 -0.29", "C -2.87 -1.48 -0.91", "C -2.87 1.48 -0.91", "C -2.39 0.69 -1.94", "C -2.55 2.87 -0.45", "C 0.10 -2.82 -0.15", "C 1.32 -3.59 0.07", "C -2.40 -0.68 -1.94", "C 0.32 -1.42 -0.16"]}, "run_times": ["relaxation with r²SCAN+rVV10 in our DFT code (2 atoms): 4 s on 8 vCPUs (AMD EPYC).", "starting structures, relaxed by the learned potential PET-MAD-S 1.6 (72 atoms): 87 s on 4 vCPUs (AMD EPYC).", "r²SCAN+rVV10 relaxations in our DFT code, with searches for lower electronic states, 8 runs (72 to 73 atoms): 69 to 678 s each on 16 vCPUs (AMD EPYC, Intel Xeon).", "a search for resting places and paths, by the learned potential PET-MAD-S 1.6 (73 atoms): 1,077 s on 8 vCPUs (AMD EPYC).", "r²SCAN+rVV10 climbing elastic band in our DFT code, with a search for lower electronic states at its top, 3 runs (73 atoms): 1,232 to 1,938 s each on 16 vCPUs (AMD EPYC, Intel Xeon).", "single points in our DFT code, with searches for lower electronic states, by r²SCAN+rVV10, rev-vdW-DF2, RPBE, 4 runs (1 to 73 atoms): 47 to 665 s each on 16 vCPUs (AMD EPYC, Intel Xeon).", "HSE06+rVV10 single point in our DFT code, started from r²SCAN+rVV10's, with searches for lower electronic states, 3 runs (72 to 73 atoms): 25 to 49 s each on one H100.", "single points in our DFT code, with searches for lower electronic states, by r²SCAN+rVV10 (72 atoms): 299 s on 16 vCPUs (AMD EPYC).", "HSE06+rVV10 single point in our DFT code, started from r²SCAN+rVV10's, with searches for lower electronic states (1 atoms): 10 s on one H200.", "r²SCAN+rVV10 relaxation of the solid metal in our DFT code (1 atoms): 17 s on 8 vCPUs (AMD EPYC)."]}